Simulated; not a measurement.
{"formula": "Sc6Sn2O", "space_group": "P-3m1", "property": "a calculation that gave no result", "of": {"calculation": "the vibrations' shifts with pressure"}, "method": {"name": "the vibrations' shifts with pressure, for the crystal as relaxed in r²SCAN", "program": "dft"}, "notes": ["The remaining notes are on the crystal's structure and ground state.", "r²SCAN can give a metal moments that are too large, or that the real one lacks, and can choose the wrong order."], "caution": "The crystal's structure or ground state is in some doubt; see the notes after the results.", "structure": {"cell": {"a": 6.312, "c": 5.197}, "sites": [["Sc", "6i", 0.1662, 0.8338, 0.2519], ["Sn", "2d", "1/3", "2/3", 0.7468], ["O", "1a", 0, 0, 0]], "relaxed_in": "r²SCAN", "starting_structure": "a calculated one from the Alexandria database"}, "ground_state": {"method": "r²SCAN", "program": "dft", "energy_above_hull_meV_per_atom": 6, "magnetic_order": "ferromagnetic", "kind_of_order_is_decided_in_this_method": false}, "notes_on_the_results": {"notes": ["The force constants of the relaxed, squeezed and stretched cells couldn't all be had. The electrons settled in another magnetic state.", "The remaining notes are on the crystal's structure and ground state.", "The magnetic order is undecided, since the lowest states are too close to rank with confidence."]}, "run_times": {"this_calculation": ["r²SCAN relaxation in a fixed cell, 5 runs (9 atoms, 576 k-points, spin-polarised): from 10 s (1 step) to 25 s (3 steps) on 16 vCPUs (AMD EPYC), summing to 93 s.", "r²SCAN finite-difference Γ-point phonons with their ground state (9 atoms, 576 k-points, spin-polarised): 10 min on 16 vCPUs (Intel Xeon).", "Together these used 3.1 vCPU-hours."]}}